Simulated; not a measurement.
{"formula": "Ba3P3O10Cl", "space_group": "Pca2_1", "property": "the gap and the moments in a hybrid functional", "method": {"name": "a hybrid functional, starting from the crystal as relaxed in r²SCAN", "program": "dft", "settings": {"hybrid": "PBE0"}, "run_in": "PBE0", "as_run": ["The DFT code calculated the crystal as relaxed in r²SCAN, with no atom moved, in PBE0, which has 25% exact exchange at every range, with the rest of exchange and correlation from PBE."], "in_general": "Bands and any moments are made self-consistent in the hybrid from the ground state's magnetic order, with atoms held and without spin–orbit coupling. The less a crystal screens, the more exact exchange it needs. In our tests against 125 nonmagnetic solids' measured gaps, HSE06 was mostly nearer where PBE0 gave under 5 eV, which averaged 0.5 too wide. PBE0 was nearer above. Beyond 6.5 eV both fell short. The DFT code gives the levels and the moments, and our own scripts find the band edges among them."}, "notes": ["The DFT code calculated the crystal as relaxed in r²SCAN, with no atom moved, in PBE0, which has 25% exact exchange at every range, with the rest of exchange and correlation from PBE."], "structure": {"cell": {"a": 14.265, "b": 5.607, "c": 14.203}, "sites": [["Ba", "4a", 0.0582, 0.0126, 0], ["Ba", "4a", 0.1838, 0.5013, 0.4265], ["Ba", "4a", 0.2027, 0.9981, 0.7127], ["P", "4a", 0.0327, 0.4997, 0.6537], ["P", "4a", 0.0833, 0.5132, 0.8605], ["P", "4a", 0.1789, 0.4904, 0.1306], ["O", "4a", 0.0085, 0.5159, 0.9361], ["O", "4a", 0.0243, 0.5377, 0.7637], ["O", "4a", 0.0484, 0.2415, 0.6315], ["O", "4a", 0.0686, 0.4099, 0.1247], ["O", "4a", 0.0988, 0.6769, 0.6103], ["O", "4a", 0.1381, 0.2809, 0.8577], ["O", "4a", 0.1469, 0.731, 0.8652], ["O", "4a", 0.1864, 0.7347, 0.0854], ["O", "4a", 0.2096, 0.4855, 0.2322], ["O", "4a", 0.2219, 0.2904, 0.072], ["Cl", "4a", 0.1204, 0.9979, 0.3605]], "relaxed_in": "r²SCAN", "starting_structure": "a measured one from the Crystallography Open Database"}, "values": {"band_gap_by_PBE0_in_eV": 7.79}, "notes_on_the_results": {"notes": ["Band gap (PBE0): 7.79 eV, direct, at Γ. r²SCAN's own gap is 6.02 eV, and direct."]}, "run_times": {"this_calculation": ["PBE0 single point with band energies (68 atoms, 4 k-points, bands at 6 k-points): 2.8 min on 32 vCPUs (Intel Xeon)."]}}